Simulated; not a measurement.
{"formula": "NaLuS2", "space_group": "R-3m", "property": "band gap", "method": {"name": "HSE06, without phonons or spin–orbit coupling, but for the values that name the coupling", "program": "dft", "known_error": "In our tests on 150 semiconductors to which it gave 1 to 4 eV, HSE06 missed the measured gap by 0.3 eV on average, and was up to about 1 eV too narrow in ionic ones."}, "notes": ["Coordinates of k are in the reciprocal axes of the conventional cell."], "structure": {"cell": {"a": 3.886, "c": 19.825}, "sites": [["Na", "3a", 0, 0, 0], ["Lu", "3b", 0, 0, 0.5], ["S", "6c", 0, 0, 0.2414]], "relaxed_in": "r²SCAN", "starting_structure": "a measured one from the Crystallography Open Database"}, "values": {"band_gap_eV": 3.28, "gap_type": "indirect", "valence_top_at": "Γ", "conduction_bottom_at": "zone-boundary point k = (0, 0.5, 1)", "least_direct_gap_eV": 4.34, "least_direct_gap_at": "zone-boundary point k = (0, 0.5, 1)", "band_gap_with_spin_orbit_eV": 3.23}, "ground_state": {"method": "r²SCAN", "program": "dft", "energy_above_hull_meV_per_atom": 0, "band_gap_eV": 2.68, "magnetic_order": "none"}, "notes_on_the_results": {"notes": ["The gap with spin–orbit coupling is HSE06's, less the 0.05 eV that the coupling takes from the gap in r²SCAN on this structure."]}, "run_times": {"this_property": ["HSE06 single point with band energies (4 atoms, 108 k-points, bands at 2 k-points): 42 s on 16 vCPUs (Intel Xeon).", "r²SCAN+SOC single point with band energies (4 atoms, 108 k-points, with a search for the band edges over many further k-points): 5 s on 16 vCPUs (AMD EPYC).", "Together these used 13 vCPU-minutes.", "Of these, the runs added for a study of the band edges with spin–orbit coupling (methods run: r²SCAN+SOC) used 80 vCPU-seconds.", "A calculation may also rest on runs that weren't added for it."]}}